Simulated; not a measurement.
{"formula": "BaCa2V2O8", "space_group": "R-3", "property": "electronic permittivity and Born charges", "method": {"name": "HSE06 perturbation theory, with the ions held, on the structure from r²SCAN", "program": "dft", "known_error": "In our tests of HSE06 on 19 crystals without moments, the electronic permittivity was typically 2% from the measured one, and at worst 35% too low."}, "notes": ["The indices and the reflectance, at normal incidence, hold well below the gap and above the vibrations, and the polarisability is by Clausius and Mossotti's relation. A single permittivity is a mean over directions, and the single index and the reflectance follow from the mean electronic permittivity. The principal indices are listed lowest first, and the birefringence is their spread.", "Tensors have x along a and y in the plane of a and b, and a Born tensor is that of the atom at its site's listed position, with a row for each direction of the field. An element's sites are numbered in the structure's order.", "The structure's stability wasn't tested in HSE06.", "The remaining notes are on the crystal's structure and ground state.", "In our tests on thirteen oxides of pentavalent V, the gap in r²SCAN was from 13% narrower than the measured one to 30% wider, and more often wider."], "values": {"electronic_permittivity": 3.54, "refractive_index": 1.88, "principal_refractive_indices": [1.872, 1.885, 1.885], "birefringence": 0.013, "reflectance_below_the_gap": 0.093, "electronic_polarisability_Å3_per_formula_unit": 19.4, "electronic_permittivity_tensor": [[3.55, 0, 0], [0, 3.55, 0], [0, 0, 3.5]], "born_charges_e": [{"site": "Ba", "mean": 2.71, "tensor": [[2.88, -0.18, 0], [0.18, 2.88, 0], [0, 0, 2.37]]}, {"site": "Ca", "mean": 2.83, "tensor": [[2.72, 0.12, 0], [-0.12, 2.72, 0], [0, 0, 3.06]]}, {"site": "V", "mean": 3.57, "tensor": [[3.55, 0.02, 0], [-0.02, 3.55, 0], [0, 0, 3.6]]}, {"site": "O1", "mean": -1.7, "tensor": [[-1.04, -0.03, 0], [0.03, -1.04, 0], [0, 0, -3.0]]}, {"site": "O2", "mean": -2.02, "tensor": [[-2.14, -0.99, -0.35], [-0.98, -2.31, -0.5], [-0.35, -0.49, -1.61]]}]}, "structure": {"cell": {"a": 5.562, "c": 19.838}, "sites": [["Ba", "3a", 0, 0, 0], ["Ca", "6c", 0, 0, 0.199], ["V", "6c", 0, 0, 0.4115], ["O", "6c", 0, 0, 0.3264], ["O", "18f", 0.0096, 0.4191, 0.2269]], "relaxed_in": "r²SCAN", "starting_structure": "a calculated one from the Open Quantum Materials Database"}, "ground_state": {"method": "r²SCAN", "program": "dft", "energy_above_hull_meV_per_atom": 0, "magnetic_order": "none"}, "run_times": {"this_property": ["HSE06 single point (13 atoms, 16 k-points): 12 s on 16 vCPUs (Intel Xeon).", "HSE06 DFPT permittivity and Born charges with their ground state (13 atoms, 16 k-points, further k-points of its own for the field's response): 42 s on 16 vCPUs (Intel Xeon).", "Together these used 14 vCPU-minutes."]}}